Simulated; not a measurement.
{"formula": "V2Te2O9", "space_group": "Fdd2", "property": "surface energy and band edges", "of": {"face": "(0 1 0)", "termination": "O, with O at 0.34 Å and V at 0.49 Å beneath it as cut"}, "method": {"name": "r²SCAN on a slab, with HSE06 for the band edges that are marked so", "program": "dft", "known_error": "In our tests on ten faces, ionisation energies were on average 0.4 eV off in HSE06 and 0.8 in r²SCAN, and up to 1.1 and 1.7 too low (MgO), and seven faces' affinities 0.3 and 0.4 eV off on average, and up to 0.9 and 1.2; the surface energy is untested."}, "notes": ["The cut breaks 16.3 V–O (1.93 to 2.34 Å) bonds per nm², for the two new faces together.", "The slab is bare and stoichiometric. A learned potential (PET-OMat) chose its cut and starting positions, from which r²SCAN relaxed it, with its middle held. A reconstruction may have been missed.", "The values leave out spin–orbit coupling.", "The remaining notes are on the crystal's structure and ground state.", "In our tests on thirteen oxides of pentavalent V, the gap in r²SCAN was from 13% narrower than the measured one to 30% wider, and more often wider."], "caution": "Some of these results are doubtful; see the notes after them.", "values": {"surface_energy_J_per_m2": 0.43, "ionisation_energy_eV": 8.71, "electron_affinity_eV": 6.18, "ionisation_energy_hse06_eV": 9.29, "electron_affinity_hse06_eV": 5.69, "gap_at_face_eV": 2.53, "tensile_surface_stress_averaged_over_directions_N_per_m": 0.9, "outer_atoms_move_out_from_slab_middle_A": {"O": 0.57}}, "structure": {"cell": {"a": 6.82, "b": 28.246, "c": 7.191}, "sites": [["V", "16b", 0.0518, 0.1594, 0], ["Te", "16b", 0.0668, 0.2024, 0.4535], ["O", "8a", 0, 0, 0.1203], ["O", "16b", 0.0036, 0.0961, 0.2053], ["O", "16b", 0.0221, 0.3055, 0.7089], ["O", "16b", 0.035, 0.108, 0.8248], ["O", "16b", 0.1053, 0.2022, 0.8634]], "relaxed_in": "r²SCAN", "starting_structure": "a measured one from the Crystallography Open Database", "slab": {"atoms": 52, "thickness_A": 28.2, "surface_cell": {"a": 4.96, "b": 4.96, "gamma": 93.0}}}, "ground_state": {"method": "r²SCAN", "program": "dft", "energy_above_hull_meV_per_atom": 0, "magnetic_order": "none"}, "notes_on_the_results": {"notes": ["Relaxing moves O atoms by up to 1.6 Å, so the values are of a face that has rearranged, and may no longer end as it was cut."]}, "run_times": {"this_property": ["The learned potential PET-OMat, first guess at the structure, which DFT may not use (26 atoms): 11 s on 4 vCPUs (Intel Xeon).", "The learned potential PET-OMat, screening and relaxations of candidate slabs, 6 runs: from 2.8 min (at most 128 atoms, 1 face) to 14 min (at most 128 atoms, 12 faces) on 16 vCPUs, summing to 34 min.", "r²SCAN relaxation in a fixed cell (26 atoms, 16 k-points, cell with vacuum, 8 steps): 36 s on 4 vCPUs (Intel Xeon 6975P-C).", "r²SCAN relaxation in a fixed cell, 3 runs (cell with vacuum, 10 steps): from 42 s (52 atoms, 16 k-points) to 3.7 min (156 atoms, 6 k-points) on 16 vCPUs (AMD EPYC), summing to 5.7 min.", "r²SCAN single point, 7 runs (26 atoms): from 18 s (50 k-points) to 90 s (60 k-points) on 4 vCPUs, summing to 5.6 min.", "r²SCAN single point, 19 runs: from 17 s (104 atoms, 2 k-points, cell with vacuum) to 13 min (130 atoms, 44 k-points, cell with vacuum) on 16 vCPUs, summing to 76 min.", "r²SCAN single point with band energies, 2 runs (cell with vacuum): 53 s (52 atoms, 25 k-points, bands at 38 k-points) and 6.3 min (156 atoms, 6 k-points, bands at 14 k-points) on 16 vCPUs.", "r²SCAN single point with band energies (26 atoms, 25 k-points, bands at 1 k-point): 22 s on 4 vCPUs (Intel Xeon).", "HSE06 single point with band energies (26 atoms, 25 k-points, bands at 1 k-point): 25 s on 16 vCPUs (AMD EPYC).", "HSE06 single point, 2 runs (cell with vacuum): 20 s (26 atoms, 9 k-points) and 1.9 min (104 atoms, 2 k-points) on 16 vCPUs (AMD EPYC).", "Together these used 34 vCPU-hours.", "These runs were for 8 cuts of its faces together."]}}